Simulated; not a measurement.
{"formula": "C4H14F2N2O10P2U2", "space_group": "P-1", "property": "surface energy and band edges", "of": {"face": "(0 0 1)", "termination": "H (out of NHF), with NF (out of NHF) at 0.19 Å and H at 0.44 Å beneath it as cut"}, "method": {"name": "r²SCAN+rVV10 on a slab, with HSE06 for the band edges that are marked so", "program": "dft", "known_error": "In our tests on ten faces, ionisation energies were on average 0.4 eV off in HSE06 and 0.8 in r²SCAN, and up to 1.1 and 1.7 too low (MgO), and seven faces' affinities 0.3 and 0.4 eV off on average, and up to 0.9 and 1.2; the surface energy is untested."}, "notes": ["Layers, chains or molecules can stay where the learned potential left them, with forces under the limit, so the outer atoms' moves are unsure.", "The cut isn't flat, but goes round some atoms.", "The cut breaks 4.5 N–C (1.49 Å) and 4.5 U–F (2.41 Å) bonds per nm², for the two new faces together.", "The slab is bare and stoichiometric. A learned potential (PET-OMat) chose its cut and starting positions, from which r²SCAN+rVV10 relaxed it, with its middle held. A reconstruction may have been missed.", "The remaining notes are on the crystal's structure and ground state.", "Where empty 5f levels set the gap, that in r²SCAN+rVV10 can be far narrower than a hybrid functional's, and we haven't tested it against measurement.", "With spin–orbit coupling a gap in r²SCAN+rVV10 is usually too narrow, so it needn't be nearer the real one than the gap without."], "caution": "Some of these results are doubtful; see the notes after them.", "values": {"surface_energy_J_per_m2": 0.51, "ionisation_energy_eV": 6.51, "electron_affinity_eV": 3.77, "ionisation_energy_hse06_eV": 7.27, "electron_affinity_hse06_eV": 2.79, "gap_at_face_eV": 2.74, "tensile_surface_stress_averaged_over_directions_N_per_m": 0.0, "outer_atoms_move_out_from_slab_middle_A": {"H": -0.1}}, "structure": {"cell": {"a": 6.563, "b": 6.883, "c": 9.009, "alpha": 102.76, "beta": 109.6, "gamma": 97.99}, "sites": [["N", "2i", 0.1791, 0.4077, 0.4887], ["H", "2i", 0.0664, 0.8024, 0.7272], ["H", "2i", 0.11, 0.7979, 0.5437], ["H", "2i", 0.1488, 0.4582, 0.7174], ["H", "2i", 0.2376, 0.4851, 0.4184], ["H", "2i", 0.2718, 0.3609, -0.0226], ["H", "2i", 0.2776, 0.3048, 0.5106], ["H", "2i", 0.3728, 0.6327, 0.7127], ["U", "2i", 0.3159, 0.882, 0.2558], ["C", "2i", 0.0578, 0.703, 0.6123], ["C", "2i", 0.1996, 0.551, 0.6466], ["P", "2i", 0.1807, 0.3303, 0.0927], ["O", "2i", 0.0728, 0.7191, 0.9901], ["O", "2i", 0.0797, 0.889, 0.3123], ["O", "2i", 0.2668, 0.5274, 0.2367], ["O", "2i", 0.2651, 0.1567, 0.1547], ["O", "2i", 0.4394, 0.1262, 0.7879], ["F", "2i", 0.5014, 0.1797, 0.4847]], "relaxed_in": "r²SCAN+rVV10", "starting_structure": "a measured one from the Crystallography Open Database", "slab": {"atoms": 108, "thickness_A": 24.4, "surface_cell": {"a": 6.56, "b": 6.88, "gamma": 98.0}}}, "ground_state": {"method": "r²SCAN+rVV10", "program": "dft", "energy_above_hull_meV_per_atom": 126, "magnetic_order": "none"}, "notes_on_the_results": {"notes": ["Relaxing forms new H–C bonds of 1.10 Å.", "It moves H atoms by up to 1.7 Å, so the values are of a face that has rearranged, and may no longer end as it was cut.", "The band edges in HSE06 rest on its gap for the crystal, of 4.48 eV. Spin–orbit coupling, which is left out, may narrow this gap, as it does those of UO₃'s forms by 0.4 to 1.0 eV (Wei et al., 2025). Without it, HSE06's gaps for four of those are 0.3 to 1.3 eV wider than the measured ones. A uranyl group also absorbs light from about 2.5 eV (Skrodzki et al., 2018, Sci. Rep. 8, 11629), by an excitation within the group, which a band gap leaves out.", "The values leave out spin–orbit coupling, which takes the crystal's gap from 2.74 to 2.47 eV, and can move both band edges."]}, "run_times": {"this_property": ["The learned potential PET-OMat, first guess at the structure, which DFT may not use (36 atoms): 21 s on 4 vCPUs (Intel Xeon).", "The learned potential PET-OMat, screening and relaxations of candidate slabs, 4 runs: from 2.7 min (at most 128 atoms, 1 face) to 24 min (at most 128 atoms, 13 faces) on 16 vCPUs, summing to 38 min.", "r²SCAN+rVV10 relaxation in a fixed cell, 8 runs (cell with vacuum): from 46 s (72 atoms, 6 k-points, 8 steps) to 2.6 min (108 atoms, 6 k-points, 17 steps) on 16 vCPUs, summing to 13 min.", "r²SCAN+rVV10 single point, 15 runs: from 7 s (36 atoms, 36 k-points) to 2.1 min (180 atoms, 6 k-points, cell with vacuum) on 16 vCPUs, summing to 7.1 min.", "r²SCAN+rVV10 single point with band energies, 6 runs: from 8 s (36 atoms, 36 k-points, bands at 1 k-point) to 1.9 min (180 atoms, 6 k-points, bands at 17 k-points, cell with vacuum) on 16 vCPUs, summing to 5.8 min.", "HSE06 single point with band energies (36 atoms, 36 k-points, bands at 1 k-point): 1.9 min on 32 vCPUs (Intel Xeon).", "HSE06 single point, 4 runs (cell with vacuum): from 9.2 min (72 atoms, 4 k-points) to 52 min (108 atoms, 2 k-points) on 16 vCPUs, summing to 99 min.", "Together these used 44 vCPU-hours.", "These runs were for 4 cuts of its faces together."]}}